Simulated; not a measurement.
{"formula": "C8H20Cl4N2Pb", "space_group": "P2_1/c", "property": "point defect", "of": {"defect": "N vacancy"}, "method": {"name": "DD-RSH-CAM supercell at one k-point, with the atoms held where r²SCAN+rVV10 left them after a search in PBEsol, and corrected for its size", "program": "VASP 6.6.1, with our DFT code for the band gap and the permittivities, and pydefect 0.10.1 for the correction", "known_error": "Seven anion vacancies' levels were 0.2 eV from measured ones on average."}, "notes": ["Charges from +3 to −1 were calculated, in a supercell of 140 atoms whose images lie 11.1 Å apart. There, at one mean-value k-point, away from Γ, VASP relaxed 15 defect structures with PBEsol, and then, with r²SCAN+rVV10, the best at each charge that the defect held. A relaxation stops, often at its first step in the second functional, once it is predicted to gain under 4 meV more in the first or 8 meV in the second, and that gain is counted. One that runs out of steps may have up to 50 meV left. The size correction (after Kumagai and Oba) uses a static permittivity taken as 4.4 to 8.5 by axis. In our DFT code's perturbation theory with r²SCAN a polar vibration is imaginary, at 24i cm⁻¹, so the crystal has no static permittivity of its own, and that vibration is taken as real and very soft.", "Only the nearest neighbours are listed, so longer bonds may be left out.", "The remaining notes are on the crystal's structure and ground state.", "Without spin–orbit coupling, the gap in r²SCAN+rVV10 of a halide of Tl or Pb is typically about 10% too narrow.", "With spin–orbit coupling a gap in r²SCAN+rVV10 is usually too narrow, so it needn't be nearer the real one than the gap without."], "caution": "Some of these results are doubtful; see the notes after them.", "structure": {"cell": {"a": 12.918, "b": 7.61, "c": 8.031, "beta": 107.19}, "sites": [["N", "4e", 0.1915, 0.0264, 0.5289], ["H", "4e", 0.1252, 0.5235, 0.059], ["H", "4e", 0.178, 0.0255, 0.3956], ["H", "4e", 0.2014, 0.157, 0.5683], ["H", "4e", 0.2682, 0.7165, 0.0946], ["H", "4e", 0.3298, 0.618, 0.4059], ["H", "4e", 0.3404, 0.1006, 0.8361], ["H", "4e", 0.3945, 0.1088, 0.5394], ["H", "4e", 0.4118, 0.6057, 0.9652], ["H", "4e", 0.481, 0.7075, 0.2789], ["H", "4e", 0.4739, 0.5117, 0.6758], ["Pb", "2a", 0, 0, 0], ["C", "4e", 0.2898, 0.5778, 0.1153], ["C", "4e", 0.3492, 0.5379, 0.307], ["C", "4e", 0.3933, 0.5314, 0.0687], ["C", "4e", 0.4562, 0.57, 0.2614], ["Cl", "4e", 0.0433, 0.6917, 0.2179], ["Cl", "4e", 0.2253, 0.0748, 0.1506]], "relaxed_in": "r²SCAN+rVV10", "starting_structure": "a measured one from the Crystallography Open Database"}, "values": {"host_band_gap_eV": 5.34, "stable_charges": null, "transition_levels": [{"charges": "+3/+1", "above_valence_band_eV": null, "below_conduction_band_eV": null}, {"charges": "+1/-1", "above_valence_band_eV": null, "below_conduction_band_eV": null}]}, "ground_state": {"method": "r²SCAN+rVV10", "program": "our DFT code", "energy_above_hull_meV_per_atom": 116, "magnetic_order": "none"}, "notes_on_the_results": {"notes": ["By its imaginary polar vibration the perfect crystal would distort at 0 K, and these numbers are for the undistorted form.", "VASP then ran DD-RSH-CAM on five of the defect's structures and on the perfect cell, with the atoms held. Those are the states that were stable in r²SCAN or might become so, and the hybrid hasn't tested any other charge. The valence-band top is the perfect cell's highest level, moved by r²SCAN's step from its k-point to the true top, and the gap of 5.3 eV is DD-RSH-CAM's by our DFT code. These values leave out spin–orbit coupling, which narrows the ground state's gap by 0.84 eV. DD-RSH-CAM's share of exact exchange falls from 100% at short range to 35% at long range, which is the inverse of the crystal's electronic permittivity, and is half way between at 0.4 Å.", "As the Fermi level rises through the gap, the defect's charge seems to go from +3 to +1, then −1. (+3/+1) isn't settled: at a charge of +2, its electron might trap itself in so polar a crystal, and no distortion that would trap it was calculated. Whatever that state's energy, the charges +3 and +1 cross 0.40 eV above the valence-band top and 4.94 eV below the conduction-band bottom. The charge of +1 may not be stable at all, since the state at a charge of +2 may lie lower. (+1/−1) isn't settled, and came out 2.01 eV above the valence-band top and 3.33 eV below the conduction-band bottom. It takes more than one electron at once (negative U), and there the charge 0 lies 0.97 eV higher.", "Counting from the valence-band top, the study from r²SCAN+rVV10's energies, in HSE06's gap of 3.9 eV, has (+1/−1) at 0.89 eV. That puts (+1/−1) 3.00 eV below HSE06's conduction-band bottom.", "At a charge of +1, one H atom nearby moves 1.1 Å away from the site, and then has 1 Cl at 1.33 Å, while 2 other H atoms move 1.0 Å, and 6 atoms have between them formed 1 C–H bond of 1.10 Å and 2 Cl–H bonds of 1.32 Å. At a charge of +3, one H atom nearby moves 1.5 Å away from the site, and then has 1 Cl at 1.36 Å, while 5 other H atoms move 0.8 to 1.4 Å, and 6 atoms have between them formed 3 Cl–H bonds of 1.29 to 1.38 Å. At a charge of −1, one H atom nearby moves 1.4 Å away from the site, and then has 1 H at 0.75 Å, while 2 other H atoms move 1.1 to 1.3 Å, and 4 atoms have between them formed 1 H–H bond of 0.75 Å and 1 C–H bond of 1.08 Å.", "At a charge of +1, DD-RSH-CAM leaves a force of 1.3 eV/Å, net of any in the perfect cell, on an atom, so that state might gain up to some tenths of an eV by relaxing."]}, "run_times": {"this_property": ["Our DFT code, r²SCAN DFPT permittivity and Born charges with their ground state (70 atoms, 12 k-points, further k-points of its own for the field's response): 73 s on 16 vCPUs (Intel Xeon).", "Our DFT code, RPA@r²SCAN dielectric matrix at one q-point with its ground state (70 atoms, 1 k-point, 3,146 empty bands, 100 eV screening cutoff): 2.5 min on 16 vCPUs (Intel Xeon).", "Our DFT code, DD-RSH-CAM single point (70 atoms, 12 k-points): 2.4 min on 32 vCPUs (Intel Xeon).", "Our DFT code, DD-RSH-CAM's screened stand-in single point with band energies (70 atoms, 12 k-points, bands at 1 k-point): 2.4 min on 32 vCPUs (Intel Xeon).", "Our DFT code, r²SCAN single point, 2 runs (70 atoms): 8 s (12 k-points) and 20 s (60 k-points) on 16 vCPUs (AMD EPYC).", "Our DFT code, r²SCAN single point with band energies, 2 runs (70 atoms, 12 k-points): 11 s (bands at 10 k-points) and 22 s (bands at 44 k-points) on 16 vCPUs (AMD EPYC).", "Our DFT code, HSE06 single point with band energies (70 atoms, 12 k-points, bands at 1 k-point): 2.5 min on 32 vCPUs (AMD EPYC).", "Our DFT code, r²SCAN single point with band energies (70 atoms, 24 k-points, bands at 4 k-points): 26 s on 16 vCPUs (Intel Xeon).", "Our DFT code, r²SCAN DFPT Γ-point phonons, permittivity and Born charges with their ground state (70 atoms, 12 k-points, further k-points of its own for the field's response): 2.1 min on 16 vCPUs (AMD EPYC).", "pydefect, finite-size charge corrections, 28 runs: 2 to 8 s each on 4 vCPUs, summing to 1.8 min.", "Its runs, timed or not, include those on the perfect crystal, and the semilocal search for the defect's structures."]}}